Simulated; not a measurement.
{"formula": "K2GeTeO6", "space_group": "R3", "property": "orbital make-up of the electronic states", "method": {"name": "r²SCAN, with Löwdin's projections of the states", "program": "our DFT code", "known_error": "In our tests on 61 crystals, our DFT code and VASP agreed within 0.05 eV on a centre and 1 point on a share nine times in ten, but another choice of orbitals often changes a share by 10 to 60% of itself, and typically moves a centre by 0.1 eV, or by 0.3 for an early metal's d and 0.7 for a metal's p."}, "notes": ["Our DFT code projects the states on free atoms' orbitals, made orthogonal by Löwdin's method, and our own script averages over energy, so counts and shares are approximate.", "A shell's centre is the mean energy of the middle 80% of its filled states, over all its element's atoms, and its marks are the means around their 10% and 90% points. Its count includes its share of the bonds, so a formally empty shell has one too.", "What a shell has below the lowest energy that is counted, as in the 2s bands of N, O and F, is left out, so its count can be short.", "Energies are from the valence-band top, and states are counted down to −12 eV, or −17 for K 3p, Ge 4s and Te 5s. A shell may have gaps between its marks, so its centre is a mean and needn't be a level. Weight in a distant band can pull a mark far out, and the centre too.", "The shares of the highest filled and the lowest empty state are means over any states that are degenerate with them. Those within 0.3 eV can differ, since a flatter band nearby can outweigh that state.", "These states are calculated without spin–orbit coupling, which would split Te 5p.", "The remaining notes are on the crystal's structure and ground state.", "The gap in r²SCAN is typically 20 to 30% too narrow, by our tests."], "caution": "Some of these results are doubtful; see the notes after them.", "values": {"filled_shells": {"K 3p": {"electrons_per_atom": 6.0, "centre_eV": -11.12, "lower_mark_eV": -11.6, "upper_mark_eV": -10.8}, "Ge 4s": {"electrons_per_atom": 0.6, "centre_eV": -6.84, "lower_mark_eV": -9.5, "upper_mark_eV": -5.7}, "Ge 4p": {"electrons_per_atom": 1.0, "centre_eV": -3.75, "lower_mark_eV": -5.6, "upper_mark_eV": -2.2}, "Te 5s": {"electrons_per_atom": 0.8, "centre_eV": -8.97, "lower_mark_eV": -9.9, "upper_mark_eV": -7.1}, "Te 5p": {"electrons_per_atom": 1.3, "centre_eV": -4.55, "lower_mark_eV": -5.6, "upper_mark_eV": -3.1}, "O 2p": {"electrons_per_atom": 5.0, "centre_eV": -1.75, "lower_mark_eV": -5.3, "upper_mark_eV": -0.2}}, "shares_within_0.3_eV_of_the_valence_band_top_percent": {"O 2p": 98, "the rest": 2}, "shares_within_0.3_eV_of_the_conduction_band_bottom_percent": {"O 2p": 34, "Te 5s": 20, "Ge 4s": 6, "the rest": 40}, "shares_of_the_highest_filled_state_percent": {"O 2p": 98, "the rest": 2}, "shares_of_the_lowest_empty_state_percent": {"O 2p": 29, "Te 5s": 19, "Ge 4s": 6, "the rest": 46}}, "structure": {"cell": {"a": 5.188, "c": 18.339}, "sites": [["K", "3a", 0, 0, 0], ["K", "3a", 0, 0, 0.2852], ["Ge", "3a", 0, 0, 0.4776], ["Te", "3a", 0, 0, 0.8069], ["O", "9b", 0.0065, 0.3999, 0.0821], ["O", "9b", 0.0633, 0.7301, 0.5351]], "relaxed_in": "r²SCAN", "starting_structure": "a calculated one, made by putting other elements into a structure from the Materials Project or the Crystallography Open Database and relaxing it with the learned potential PET-OMat"}, "ground_state": {"method": "r²SCAN", "program": "our DFT code", "energy_above_hull_meV_per_atom": 0, "magnetic_order": "none"}, "notes_on_the_results": {"notes": ["The highest energy at which K 3p holds most of the states is −10.73 eV, and the next band begins 0.70 eV above that.", "The rest of the states lies in shells that aren't named, such as most elements' outer s, or in no orbital, as between the atoms. At the conduction-band bottom it is so large that the named shells are a poor description. Most metals' empty p shells aren't projected on, so their neighbours' counts and shares take in part of that weight."]}, "run_times": {"this_property": ["Our DFT code, r²SCAN single point with density of states (10 atoms, 6×6×6 k-mesh, 13×13×13 k-mesh for the density of states): 35 s on 16 vCPUs (Intel Xeon)."]}}